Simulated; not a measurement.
{"formula": "Fr3KF4", "space_group": "Cmmm", "property": "refractive index and optical absorption", "method": {"name": "r²SCAN by independent particles, moved to HSE06's gap, without excitons, local fields, phonons or spin–orbit coupling", "program": "dft", "known_error": "In our tests on 54 crystals with direct gaps over 1.2 eV, it missed the refractive index measured below the gap by 3% on average, while Abbe numbers were about a quarter too high, and absorption near the edge was often only half the measured."}, "notes": ["The onsets rest on HSE06's gap, which is too narrow in such halides, and leave out excitons, which lower a real edge and so take back part of that error. In our tests on five, that gap lay from 1.5 eV under the measured edge of absorption to 0.3 above it.", "The remaining notes are on the crystal's structure and ground state.", "Nearly all the compounds of Fr from which the hull is built are copies of like elements' compounds, so a missing competing phase is likelier than usual.", "The gap of a halide in r²SCAN is typically 25 to 35% too narrow, by our tests.", "With spin–orbit coupling a gap in r²SCAN is usually too narrow, so it needn't be nearer the real one than the gap without."], "caution": "Some of these results are doubtful; see the notes after them.", "structure": {"cell": {"a": 8.47, "b": 11.947, "c": 4.231}, "sites": [["Fr", "2a", 0, 0, 0], ["Fr", "4f", 0.25, 0.25, 0.5], ["K", "2b", 0.5, 0, 0], ["F", "4h", 0.2705, 0, 0.5], ["F", "4i", 0, 0.2665, 0]], "relaxed_in": "r²SCAN", "starting_structure": "a guess, made by putting other elements into another crystal's structure, with its cell estimated from like compounds, by learned potentials and a fit to DFT's volumes"}, "values": {"refractive_index_at_long_wavelengths": 1.56, "electronic_permittivity": 2.43, "refractive_index_at_589_nm": 1.57, "birefringence_at_long_wavelengths": 0.003, "birefringence_at_589_nm": 0.003, "abbe_number": 70, "onset_of_direct_absorption_at_1_per_μm_eV": 6.61, "onset_above_band_gap_eV": 0.46, "onset_of_direct_absorption_at_10_per_μm_eV": 7.81, "direct_absorption_at_589_nm_per_μm": 0, "efficiency_of_an_ideal_solar_cell_0.5_μm_thick_by_direct_absorption_percent": 0.0}, "ground_state": {"method": "r²SCAN", "program": "dft", "energy_above_hull_meV_per_atom": 36, "magnetic_order": "none"}, "notes_on_the_results": {"notes": ["Every transition is moved up by 1.05 eV, which makes the least direct gap 6.29 eV, as in HSE06. The band gap in HSE06 is 6.15 eV, and without phonons nothing is absorbed between the two.", "The transition across r²SCAN's least direct gap, at Γ, is weak: its Kane energy 2|p|²/m is 0.49 eV, as a mean over polarisations (0.00 along a, 1.5 along b and 0.00 along c). The first transition at that point whose mean Kane energy is 1 eV or more lies 0.54 eV higher.", "Direct absorption that is under 1 per μm, but can still matter in a thick piece, begins at the least direct gap of 6.29 eV.", "Some polarisation reaches 1 per μm at 6.46 eV, and at 6.71 eV all of them do, a spread of 0.25 eV. By axis, it is first reached at 6.71 eV along a, 6.46 eV along b and 6.67 eV along c.", "Up to 13 eV, the mean ε₂, smoothed by 0.1 eV, has a peak of 3.7 at 12.4 eV.", "Spin–orbit coupling, which is left out, narrows the least direct gap by 0.31 eV, and may move the onsets by as much."]}, "run_times": {"this_property": ["HSE06 single point with band energies (8 atoms, 45 k-points, bands at 5 k-points): 22 s on 16 vCPUs (Intel Xeon).", "r²SCAN single point with independent-particle optics, 2 runs (8 atoms, 80 k-points): 25 s (1 k-point for the optics, 22 empty bands) and 5.0 min (39 empty bands, k·p interpolation between the k-points) on 4 vCPUs (Intel Xeon).", "Together these used 27 vCPU-minutes."]}}